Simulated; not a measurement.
{"reaction": "TeHCl → Te + HCl", "what": "Reductive elimination of H–Cl from chlorohydridotellurium, in the gas", "about": "Each species is calculated as one uncharged molecule in vacuum, in its lowest form found, whatever its form in a real solid, liquid or vapour. Molecules are chosen to fill series, and some have never been made.", "series": ["Reductive elimination of H–Cl from MHCl, in the gas", "Reductive elimination of H–X from TeHX, in the gas"], "method": {"program": "The DFT code, in Gaussian basis sets, with all electrons and scalar relativity (X2C).", "structures": "Shapes, conformers and spins were searched with the learned potential OrbMol-v2. The lowest few of each spin were then relaxed in PBE0-D3(BJ), which also gave the harmonic vibrations. That used x2c-TZVPPall on C and H, and the energies' basis on other atoms.", "energies": "Single points on those structures, each with a search for lower electronic states, in x2c-TZVPPall (quadruple zeta from K on) with added diffuse functions, and with no counterpoise correction. Open shells are unrestricted, and so is a singlet where that lowers it. Each species has the spin that is lowest in ωB97M-V, which is the main method. ωB97M(2) is a double hybrid.", "CCSD(T)": "On restricted Hartree–Fock orbitals, in x2c-TZVPPall, plus MP2's change on going to x2c-QZVPPall with added diffuse functions. Hf to Hg instead have cc-pwCVTZ-PP and cc-pwCVQZ-PP, with core potentials. The valence is correlated, with any shells just under it, and the rest is frozen. It isn't extrapolated to a complete basis.", "thermal_terms": "An ideal gas at 1 bar, of rigid rotors with PBE0-D3(BJ)'s unscaled harmonic vibrations. The entropy of modes under about 100 cm⁻¹ is damped by Grimme's formula. Only one conformer counts, so entropies and free energies of floppy molecules are rough. All the methods share these terms, and the spin–orbit shift.", "charges_and_bond_orders": "Intrinsic charges and spin populations come from the DFT code's own form of intrinsic atomic orbitals, and bond orders are Wiberg–Mayer indices in similar orbitals.", "spin_orbit_coupling": "Only degenerate radicals' first-order lowering is counted, from their PBE0 orbitals, or for a free atom from the DFT code's built-in PBE atom."}, "check_against_measurements": "This reaction counts as unchecked, as the check had too few cases like it. On 16 measured enthalpies of reductive elimination (of H2, CH4, SiH4 or a halogen, mostly from groups 13 and 14), ωB97M-V is off by a mean of 11 kJ/mol (3.7%), and passes the marks that were set beforehand.", "check_of_the_search": "Of 139 random reactions that were searched again, with 2.5 times the effort and other random starts, 0 of 263 species and 2 of 32 saddles came out over 4 kJ/mol lower. The largest fall in a barrier was 41 kJ/mol (13%). The reaction enthalpies moved by a mean of 0.1 kJ/mol (0.04%). That leaves out 1 whose repeat hadn't ended.", "doubts": ["Te has a degenerate ground state, whose spin–orbit lowering (about 27 kJ/mol to first order) is treated only roughly, and may be missed in part or wholly. Every method shares that error.", "Some of these results are doubtful; see the notes after them."], "products_less_reactants": {"enthalpy_at_298_K_kJ_per_mol": {"ωB97M-V": 85.9, "PBE0-D3(BJ)": 97.6, "r²SCAN-D4": 93.6, "ωB97M(2)": 90.0, "CCSD(T)": 83.4}, "agreement": "The 5 values agree on its sign. They span 14 kJ/mol, or 17% of ωB97M-V's.", "its_parts_kJ_per_mol": {"ωB97M-V electronic energy": 109.9, "spin–orbit shift": -26.6, "PBE0-D3(BJ) zero-point energy": -1.1, "heating to 298 K": 3.8}, "PBE0-D3(BJ)_entropy_at_298_K_J_per_mol_K": 97, "ωB97M-V_Gibbs_energy_at_1_bar_kJ_per_mol": {"298 K": 57, "500 K": 37, "700 K": 17}, "D3(BJ)_dispersion's_part_of_PBE0's_value_kJ_per_mol": 4.5}, "barrier": {"path": "One step, in the reactant's spin, in which a hydrogen moves from the centre to the ligand, which leaves. No other mechanism was searched, and one may be faster. No saddle in the product's spin was searched, nor the crossing to it, so the real rate may be higher or lower by powers of ten.", "search": "It's the lowest found in 16 tries with the learned potential OrbMol-v2, refined in PBE0-D3(BJ). It was followed downhill to both sides in PBE0-D3(BJ) too.", "check_against_measurements": "This reaction counts as unchecked, as the check had too few cases like it. A check on 9 measured activation energies (of β-hydride elimination from alkyls of B, Al and Ga, and of the decay of SiH4, Si2H6 and GeH4) missed its marks, as only 5 gave a saddle in PBE0. With ωB97M-V added for such saddles, 9 of the same cases give one, and ωB97M-V is off by a mean of 10 kJ/mol (6.3%), and most on Si2H6, whose saddle lies under its products. Its changes between like molecules are 83% off, and too few are clear for a verdict.", "notes": ["The saddle is a singlet, and leads to products of that spin or to their complex. Reaching the triplet product needs a change of spin, and a saddle in that spin may lie lower."], "from_the_separate_reactants_to_the_saddle_without_tunnelling": {"enthalpy_at_298_K_kJ_per_mol": {"ωB97M-V": 163.1, "PBE0-D3(BJ)": 154.9, "r²SCAN-D4": 146.7, "ωB97M(2)": 166.1, "CCSD(T)": 159.6}, "agreement": "The 5 values agree on its sign. They span 19 kJ/mol, or 12% of ωB97M-V's.", "its_parts_kJ_per_mol": {"ωB97M-V electronic energy": 183.9, "spin–orbit shift": -12.4, "PBE0-D3(BJ) zero-point energy": -8.5, "heating to 298 K": 0.1}, "PBE0-D3(BJ)_entropy_at_298_K_J_per_mol_K": 0, "ωB97M-V_Gibbs_energy_at_1_bar_kJ_per_mol": {"298 K": 163, "500 K": 163, "700 K": 164}, "D3(BJ)_dispersion's_part_of_PBE0's_value_kJ_per_mol": -0.1}, "saddle_in_PBE0-D3(BJ)": {"imaginary_wavenumber_cm⁻¹": 743, "breaking": [{"bond": "Te–H", "length_Å": 1.926, "order": 0.44}, {"bond": "Te–Cl", "length_Å": 2.648, "order": 0.68}], "forming": [{"bond": "Cl–H", "length_Å": 1.477, "order": 0.53}], "moving_hydrogen's_intrinsic_charge_e": 0.18, "centre's_intrinsic_charge_e": 0.0, "atoms_Å": "Te 0.000 0.000 0.000; H 1.339 -1.140 0.784; Cl 2.559 -0.327 0.601"}}, "rates": {"method": "Transition-state theory for this one path, with no tunnelling or recrossing. It's capped where the step or its reverse would outrun the collisions of hard spheres 5 Å across. No saddle in the product's spin was searched, nor the crossing to it, so the real rate may be higher or lower by powers of ten. It's the forward rate alone, in the high-pressure limit, so a small molecule at a reactor's pressure can be far slower, and a surface far faster. The rates aren't checked against measurements, and an error of 10 kJ/mol changes one 8-fold at 300 °C. The methods share their entropies, whose error can be tenfold too, and isn't in the spread.", "200 °C": {"log10_of_the_rate_per_s": {"ωB97M-V": -5.0, "PBE0-D3(BJ)": -4.1, "r²SCAN-D4": -3.2, "ωB97M(2)": -5.4, "CCSD(T)": -4.6}, "spread_across_methods_in_powers_of_ten": 2.1, "in_ωB97M-V": {"set_by": "the saddle", "ΔH_kJ_per_mol": 162, "log10_of_the_prefactor_of_exp(−ΔH/RT)_per_s": 12.9}}, "300 °C": {"log10_of_the_rate_per_s": {"ωB97M-V": -1.8, "PBE0-D3(BJ)": -1.1, "r²SCAN-D4": -0.3, "ωB97M(2)": -2.1, "CCSD(T)": -1.5}, "spread_across_methods_in_powers_of_ten": 1.8, "in_ωB97M-V": {"set_by": "the saddle", "ΔH_kJ_per_mol": 162, "log10_of_the_prefactor_of_exp(−ΔH/RT)_per_s": 12.9}}, "400 °C": {"log10_of_the_rate_per_s": {"ωB97M-V": 0.4, "PBE0-D3(BJ)": 1.1, "r²SCAN-D4": 1.7, "ωB97M(2)": 0.2, "CCSD(T)": 0.7}, "spread_across_methods_in_powers_of_ten": 1.5, "in_ωB97M-V": {"set_by": "the saddle", "ΔH_kJ_per_mol": 162, "log10_of_the_prefactor_of_exp(−ΔH/RT)_per_s": 13.0}}}, "species": [{"species": "TeHCl", "name": "chlorohydridotellurium", "formula": "HClTe", "spin": "singlet", "starts_relaxed": {"by the learned potential": 8, "by DFT, until clearly higher": 3}, "in_PBE0-D3(BJ)": {"bonds_to_the_centre": [{"ligand": "H", "count": 1, "distances_Å": {"Te–H": 1.661}, "bond_order": 0.98, "relaxed_force_constant_N_per_m": 269, "ligand's_intrinsic_charge_e": -0.01}, {"ligand": "Cl", "count": 1, "distances_Å": {"Te–Cl": 2.332}, "bond_order": 0.9, "relaxed_force_constant_N_per_m": 238, "ligand's_intrinsic_charge_e": -0.32}], "angles_degrees": {"Cl–Te–H": [94]}, "centre's_charge_e": {"intrinsic": 0.32, "Bader": 0.67}, "dipole_moment_D": 1.75, "highest_filled_level_eV": -6.65, "orbital_gap_eV": 4.06, "zero_point_energy_kJ_per_mol": 19.1, "entropy_at_298_K_J_per_mol_K": 273, "strongest_harmonic_infrared_bands_[cm⁻¹,km/mol]": [[382, 24], [663, 5], [2141, 32]], "atoms_Å": "Te 0.000 0.000 0.000; H 0.041 -1.548 0.601; Cl 2.307 0.294 0.176"}}, {"species": "Te", "name": "tellurium atom", "formula": "Te", "spin": "triplet", "⟨S²⟩_in_ωB97M-V": 2.003, "spins_tried": ["singlet", "triplet"], "electronic_energies_of_other_low_spins_over_this_one_kJ_per_mol": {"broken-symmetry singlet (a mixture of spins, with ⟨S²⟩ = 1.01 in ωB97M-V)": {"ωB97M-V": 29.7, "PBE0-D3(BJ)": 32.4, "r²SCAN-D4": 31.2, "ωB97M(2)": 35.5}}, "in_PBE0-D3(BJ)": {"centre's_intrinsic_spin_population": 2.0, "dipole_moment_D": 0.0, "highest_filled_level_eV": -6.29, "orbital_gap_eV": 2.26, "zero_point_energy_kJ_per_mol": 0.0, "entropy_at_298_K_J_per_mol_K": 183, "atoms_Å": "Te 0.000 0.000 0.000"}}, {"species": "HCl", "name": "hydrogen chloride", "formula": "HCl", "smiles": "Cl", "spin": "singlet"}], "notes_on_the_results": {"doubts": ["In ωB97M-V, the saddle is a mixture of spins (⟨S²⟩ is 0.16, against 0.00 for a pure singlet), and its energy isn't corrected for that."]}, "run_times": ["search over shapes, conformers and spins, with the learned potential OrbMol-v2, 2 runs (2 to 3 atoms): 9 to 11 s each on 4 vCPUs (AMD EPYC).", "PBE0-D3(BJ) relaxations and vibrations, in the DFT code, 3 runs (1 to 3 atoms): 4 to 68 s each on 4 vCPUs (AMD EPYC).", "single points in four functionals, with PBE0's charges and bond orders, in the DFT code, 5 runs (1 to 3 atoms): 8 to 60 s each on 4 vCPUs (AMD EPYC).", "PBE0 single points without and with spin–orbit coupling, in the DFT code, 4 runs (1 to 3 atoms): 3 to 24 s each on 4 vCPUs (AMD EPYC).", "CCSD(T) in a triple-zeta basis, and MP2 in a quadruple-zeta one, in the DFT code, 4 runs (1 to 3 atoms): 3 to 11 s each on 4 vCPUs (AMD EPYC).", "search for the saddle point, with the learned potential OrbMol-v2 (3 atoms): 47 s on 4 vCPUs (AMD EPYC).", "PBE0-D3(BJ) saddle search and vibrations, in the DFT code (3 atoms): 216 s on 4 vCPUs (AMD EPYC)."]}